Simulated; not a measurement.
{"formula": "Ba4Bi3F17", "space_group": "P1", "property": "elastic stiffness", "method": {"name": "r²SCAN, from the stresses under strains of about 1% with the atoms relaxed, at 0 K", "program": "dft", "known_error": "In our tests of r²SCAN on semiconductors and insulators without moments, the bulk modulus was typically 6% from the measured one (167 crystals), and the shear modulus 4%, mostly too high (57)."}, "notes": ["The constants are the independent ones, in Voigt's notation, with x along a and y in the plane of a and b.", "The first three moduli are a polycrystal's, as Hill's means of Reuss's and Voigt's bounds, and they give the sound speeds and the Debye temperature. The hydrostatic bulk modulus is a single crystal's, in the limit of zero pressure. The minimum conductivity is Cahill's estimate of what vibrations alone would carry in the same solid fully disordered, at high temperature, and isn't the crystal's.", "An elastically stable crystal can still have unstable vibrations.", "The values leave out spin–orbit coupling.", "The remaining notes are on the crystal's structure and ground state.", "Without spin–orbit coupling, the gap in r²SCAN of a compound of Pb, Bi or Po can be far wider than the real one, as it is in PbTe and Bi₂Te₃.", "With spin–orbit coupling a gap in r²SCAN is usually too narrow, so it needn't be nearer the real one than the gap without."], "caution": "The crystal's structure or ground state is in some doubt; see the notes after the results.", "structure": {"cell": {"a": 9.43, "b": 9.477, "c": 9.53, "alpha": 72.69, "beta": 72.76, "gamma": 72.93}, "sites": [["Ba", "1a", 0, 0, 0], ["Ba", "1a", 0.0394, 0.6259, 0.791], ["Ba", "1a", 0.1968, 0.9508, 0.3683], ["Ba", "1a", 0.2467, 0.5773, 0.1722], ["Ba", "1a", 0.3677, 0.2018, 0.9396], ["Ba", "1a", 0.4191, 0.8372, 0.7455], ["Ba", "1a", 0.5709, 0.1577, 0.3276], ["Ba", "1a", 0.6165, 0.7824, 0.1115], ["Bi", "1a", 0.1219, 0.2722, 0.5979], ["Bi", "1a", 0.4618, 0.5055, 0.5209], ["Bi", "1a", 0.6911, 0.425, 0.8978], ["Bi", "1a", 0.7808, 0.0663, 0.671], ["Bi", "1a", 0.8422, 0.7349, 0.4421], ["Bi", "1a", 0.9254, 0.3511, 0.2187], ["F", "1a", 0.0396, 0.0467, 0.6725], ["F", "1a", 0.0479, 0.8139, 0.2694], ["F", "1a", 0.0506, 0.5437, 0.5105], ["F", "1a", 0.0977, 0.1521, 0.1317], ["F", "1a", 0.1226, 0.2832, 0.3431], ["F", "1a", 0.1315, 0.4352, 0.0371], ["F", "1a", 0.171, 0.7472, 0.9208], ["F", "1a", 0.2314, 0.1038, 0.7955], ["F", "1a", 0.2624, 0.4039, 0.7012], ["F", "1a", 0.288, 0.7154, 0.6022], ["F", "1a", 0.3127, 0.8894, 0.0546], ["F", "1a", 0.3294, 0.0623, 0.5109], ["F", "1a", 0.3506, 0.3845, 0.413], ["F", "1a", 0.3827, 0.6791, 0.3189], ["F", "1a", 0.4477, 0.0321, 0.1936], ["F", "1a", 0.4831, 0.346, 0.0776], ["F", "1a", 0.5055, 0.4837, 0.7663], ["F", "1a", 0.5211, 0.6265, 0.9786], ["F", "1a", 0.5655, 0.2349, 0.6089], ["F", "1a", 0.573, 0.9713, 0.8394], ["F", "1a", 0.6019, 0.6942, 0.4552], ["F", "1a", 0.6511, 0.4371, 0.3142], ["F", "1a", 0.6645, 0.9348, 0.5453], ["F", "1a", 0.7065, 0.174, 0.8752], ["F", "1a", 0.7568, 0.6334, 0.7144], ["F", "1a", 0.7626, 0.9102, 0.233], ["F", "1a", 0.7983, 0.244, 0.1051], ["F", "1a", 0.8152, 0.535, 0.0157], ["F", "1a", 0.8529, 0.8692, 0.8865], ["F", "1a", 0.8638, 0.3084, 0.5902], ["F", "1a", 0.8667, 0.1338, 0.3947], ["F", "1a", 0.914, 0.5937, 0.2555], ["F", "1a", 0.9549, 0.8435, 0.5646], ["F", "1a", 0.9722, 0.3331, 0.8182]], "relaxed_in": "r²SCAN", "starting_structure": "a calculated one from the Materials Project"}, "values": {"bulk_modulus_GPa": 70.5, "shear_modulus_GPa": 30.4, "young_modulus_GPa": 79.8, "poisson_ratio": 0.31, "elastically_stable": true, "elastic_constants_GPa": {"C11": 112, "C12": 50.9, "C13": 55.7, "C22": 107, "C23": 50.1, "C33": 102, "C44": 31.0, "C55": 39.6, "C66": 33.0, "C14": 1.6, "C15": -2.9, "C16": 10.0, "C24": 6.4, "C25": 3.4, "C26": -4.7, "C34": -7.3, "C35": 0.8, "C36": 0.5, "C45": 0.0, "C46": 3.0, "C56": 2.4}, "density_g_per_cm3": 6.58, "hydrostatic_bulk_modulus_GPa": 70.4, "bulk_modulus_bounds_GPa": [70.4, 70.6], "shear_modulus_bounds_GPa": [29.2, 31.7], "universal_anisotropy_index": 0.44, "bulk_over_shear_modulus": 2.32, "young_moduli_along_x_y_z_GPa": [70.5, 70.7, 64.3], "linear_compressibilities_along_x_y_z_per_TPa": [4.22, 4.94, 5.06], "longitudinal_sound_speed_km_per_s": 4.11, "transverse_sound_speed_km_per_s": 2.15, "mean_sound_speed_km_per_s": 2.41, "debye_temperature_K": 286, "minimum_lattice_thermal_conductivity_W_per_m_K": 0.74}, "ground_state": {"method": "r²SCAN", "program": "dft", "energy_above_hull_meV_per_atom": 0, "magnetic_order": "none"}, "notes_on_the_results": {"notes": ["The remaining notes are on the crystal's structure and ground state.", "The ground state's band edges weren't searched for again with spin–orbit coupling, so its gap with that may be too wide."]}, "run_times": {"this_property": ["r²SCAN relaxation in a fixed cell for the elastic constants, 13 runs (48 atoms, 3×3×3 k-mesh): from 54 s (3 steps) to 3.0 min (5 steps) on 16 vCPUs, summing to 26 min."]}}